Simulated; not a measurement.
{"material": "amorphous Sb₁₆Se₄₉S₃₀Te₅", "family": "selector and phase-change alloys", "design": {"base": "Se", "second": "Sb", "second_percent": 16, "third": "S", "third_percent": 30, "fourth": "Te", "fourth_percent": 5}, "nominal_atomic_percent": {"S": 30.0, "Sb": 16.0, "Se": 49.0, "Te": 5.0}, "method": "A learned potential (a NEP) made 4 melts of about 100 atoms at 1400 K. The DFT code then cooled them on r²SCAN+rVV10's own forces, from 1200 to 300 K at 14 K/ps under 0.3 GPa, at Γ, with large-core PAW datasets, a cutoff of 300 eV, a smearing of 0.15 eV, steps of 7 fs and a loose convergence of the electrons. It then relaxed the atoms and the volume at 0 K, with its usual datasets. The load was chosen to bring six trial glasses near their measured densities when a learned potential cooled them. So fast a quench leaves more disorder than a real glass has, and the composition may really crystallise or unmix. The DFT code calculated the cells in r²SCAN+rVV10 at Γ, without spin. A cell counts as relaxed if no force is over 0.15 eV/Å. A learned potential proposes how the ions follow a strain or a field, and directions in which it slides are pinned. That can leave one cell's modulus a fifth too high. The moduli are Voigt's averages, an upper bound. Neighbours are counted within 0.4 Å of the sum of their covalent radii but not across four-membered rings, and their means are over the atoms. The mean bond length averages each kind of bond's median. The formation energy is from the elements' crystals, in the same build and at the same cutoff but on their own k-meshes, with no correction. The electrons' responses are plain r²SCAN's. ε∞ and the Born charges are by perturbation theory, on a shifted 2×2×2 mesh. The spectrum is the DFT code's, of independent electrons on a 2×2×2 mesh, with the empty bands raised by HSE06's shift. Tauc's line is fitted where α is 100,000 to 400,000 per cm. The index is at 1550 nm, from that spectrum alone. The index leaves out the defects' absorption, below the Tauc gap or under 0.25 eV in r²SCAN. From that cut up to the foot of the range of Tauc's fit, or to 0.2 eV above the cut if that is higher, ε₂ is capped by a curve of Tauc's form, (1 − cut/E)², which is scaled to meet the spectrum there, so that ε₂ falls to zero with no step. That shape is a choice. The index's standard error holds the cut and the cap still. A nearly gapless cell's index can be a fifth from the others'. In plain r²SCAN the mean gap of the cells is 1.09 eV at Γ, but 1.00 eV on the spectrum's mesh, so a gap at Γ can overstate a cell's band gap.", "check_against_measurements": "None of these values has been checked against measurements.", "density_g_per_cm3": {"mean": 4.081, "standard_error": 0.035, "cells": 4}, "youngs_modulus_gpa": null, "refractive_index": {"mean": 2.727, "standard_error": 0.028, "cells": 4}, "static_dielectric_constant": {"mean": 11.897, "standard_error": 0.372, "cells": 4}, "tauc_gap_ev": {"mean": 1.492, "standard_error": 0.042, "cells": 4}, "mean_coordination": {"mean": 2.185, "standard_error": 0.013, "cells": 4}, "mean_bond_length_angstrom": {"mean": 2.422, "standard_error": 0.003, "cells": 4}, "formation_energy_ev_per_atom": {"mean": -0.011, "standard_error": 0.003, "cells": 4}, "reuss_lower_bound_on_youngs_modulus_gpa": null, "neighbours": {"S": {"S": {"number": 0.333, "median_distance_angstrom": 2.055}, "Sb": {"number": 0.742, "median_distance_angstrom": 2.484}, "Se": {"number": 0.783, "median_distance_angstrom": 2.217}, "Te": {"number": 0.133, "median_distance_angstrom": 2.427}}, "Sb": {"S": {"number": 1.391, "median_distance_angstrom": 2.484}, "Se": {"number": 1.641, "median_distance_angstrom": 2.63}, "Te": {"number": 0.031, "median_distance_angstrom": 2.961}}, "Se": {"S": {"number": 0.48, "median_distance_angstrom": 2.217}, "Sb": {"number": 0.536, "median_distance_angstrom": 2.63}, "Se": {"number": 0.857, "median_distance_angstrom": 2.357}, "Te": {"number": 0.138, "median_distance_angstrom": 2.556}}, "Te": {"S": {"number": 0.8, "median_distance_angstrom": 2.427}, "Sb": {"number": 0.1, "median_distance_angstrom": 2.961}, "Se": {"number": 1.35, "median_distance_angstrom": 2.556}}}, "spectrum": {"note": "Near and below the gap it includes the defect states that so fast a quench leaves. There one cell's transition can dominate, and so coarse a mesh can exaggerate it.", "photon_energy_ev": [0.5, 1.0, 1.5, 2.0, 2.5, 3.0, 3.5, 4.0, 4.5], "epsilon_2": [0.0, 0.002, 0.296, 1.907, 4.627, 7.118, 8.364, 8.792, 8.639]}, "each_cells_hse06_gap_between_levels_at_gamma_ev": [1.653, 1.5, 1.1, 1.809], "hse06_shift_of_the_spectrum_ev": 0.508, "each_cells_refractive_index": [2.783, 2.669, 2.765, 2.691], "notes_on_the_results": {"why_null": "Values of youngs_modulus_gpa and reuss_lower_bound_on_youngs_modulus_gpa that aren't known to be sound are left out.", "remarks": ["HSE06's highest filled and lowest empty levels at Γ may be a defect's.", "HSE06's shift is how much further apart it puts the six levels on each side of the gap, on average, than r²SCAN does.", "Tauc's line is fitted to the cells' mean r²SCAN spectrum of independent electrons, raised by HSE06's shift, where α is 100,000 to 400,000 cm⁻¹.", "The cells that have a spectrum have a mean density of 4.081 g/cm³.", "The index depends on the place and the shape of its cut. With a linear ramp from 0.2 eV below the cut to 0.2 eV above it, in place of the cap, it would be 2.734."]}, "run_times": ["melt and quench on a learned NEP in LAMMPS, and an anneal on PET-MAD-S 1.6, of which only 4 hot melts are used here, 6 runs (100 atoms): 827 to 1,364 s each on 4 vCPUs (AMD EPYC, Intel Xeon).", "r²SCAN+rVV10 dynamics in the DFT code, for one of a quench's four stages, 16 runs (100 atoms): 258 to 450 s each on one H100.", "r²SCAN+rVV10 relaxation, 4 runs (100 atoms): 101 to 176 s each on 8 vCPUs (AMD EPYC).", "r²SCAN optical spectrum and HSE06 levels in the DFT code, 4 runs (100 atoms): 99 to 304 s each on 16 vCPUs (AMD EPYC, Intel Xeon).", "r²SCAN+rVV10 elastic constants in the DFT code, with the ions' moves proposed by the learned potential PET-MAD-S 1.6, 4 runs (100 atoms): 362 to 584 s each on 16 vCPUs (AMD EPYC, Intel Xeon).", "r²SCAN response to a field in the DFT code, 4 runs (100 atoms): 19 to 26 s each on one H100.", "r²SCAN+rVV10 force constants in the DFT code, along moves proposed by the learned potential PET-MAD-S 1.6, 4 runs (100 atoms): 187 to 525 s each on 16 vCPUs (AMD EPYC, Intel Xeon)."]}